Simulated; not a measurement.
{"material": "amorphous Hf₀.₈Si₀.₂O₁.₇₁N₀.₁₉ on GaN", "family": "amorphous insulators on GaN and silicon carbide", "design": {"channel": "GaN", "host": "Hf", "guest": "Si", "share": 0.2, "nitrogen": 0.1}, "what": "one periodic stack of amorphous Hf₀.₈Si₀.₂O₁.₇₁N₀.₁₉ and GaN(0001), with two interfaces", "formula": "Ga120Hf30H18N128O73Si8", "method": "Quenched from the melt with the learned potential PET-MAD, and partly relaxed in r²SCAN with the channel's inner planes held. The barriers use this stack's line-up, HSE06 edges for the channel, and dielectric-dependent PBE0 edges for the vibrating glass. The channel is two mirrored halves, whose backs are capped with hydrogen and face each other across a gap.", "check_against_measurements": {"summary": "Barriers for holes were compared with 18 photoemission values from three groups, mostly of simple oxides on GaN. A change of insulator within one group's values was 0.63 eV off, against 1.03 eV for predicting no change, but among the metal oxides alone it was hardly better than predicting no change. Barriers for electrons failed the same check (1.6 eV off, no better than no change), and oxynitrides, the interface's own dipole and the other properties are unchecked.", "properties": {"barrier for holes": {"bar": "missed, with an error in a change of 0.63 eV, where 0.5 was allowed and predicting no change gives 1.03", "least_change_taken_as_resolved": "0.65 eV"}}, "failed": {"barrier for electrons": "an error in a change of 1.63 eV, against a bar of 0.50 and 1.60 for predicting no change"}}, "known_limit": "Against 12 measured cases on GaN and SiC, ten of this method's conduction edges were within about 0.8 eV, as often high as low. MgO's was about 3 eV too low, and that of an oxide of Al and Ti 1.5 eV too high. So a change in the barrier for electrons between insulators was no better than predicting none.", "caveats": ["By our own rule, a cell is partly crystallised if its cations' strongest Bragg peak is over half a perfect crystal's. Glassy ones have 0.15 to 0.4 of it, and some lie between.", "The hybrid's gaps of these glasses can miss those of real films by about 2 eV either way. Silica's is 9.9 eV against a measured 8.9 (Afanas'ev and Stesmans, 2000), and MgO's barriers on GaN are 2.3 eV for holes and 0.1 for electrons, against a measured 1.2 and 2.8 (Supardan and colleagues, 2019)."], "against_photoemission": "This very pair wasn't compared. In the check's HfO₂ on GaN, the barrier for holes is 0.31 eV above the median of 2 series of measurements (whose values span 1.3 eV). Nitrogen moves the valence edge, and this design may miss by another amount.", "quench_ps": 13.8, "partly_crystallised": false, "strongest_bragg_peak_of_the_cations": 0.283, "barriers_ev": {"electrons": 1.97, "holes": 0.68}, "r2scan_gap_at_one_k_point_ev": 2.187, "largest_force_left_ev_angstrom": 0.122, "structure_from_learned_potential": {"lattice_angstrom": [[9.567, 5.524, 0.0], [-9.567, 5.524, 0.0], [0.0, 0.0, 44.965]], "sites_fractional": [["Ga", 0.0014, 0.5012, 0.6228], ["Ga", 0.1691, 0.8403, 0.6257], ["Ga", 0.0017, 0.0053, 0.6218], ["Ga", 0.1648, 0.3378, 0.6209], ["Ga", 0.3388, 0.6803, 0.6214], ["Ga", 0.332, 0.1711, 0.625], ["Ga", 0.4972, 0.5063, 0.6239], ["Ga", 0.6687, 0.8362, 0.6234], ["Ga", 0.4993, 0.0061, 0.6281], ["Ga", 0.6571, 0.3376, 0.6242], ["Ga", 0.835, 0.6701, 0.6251], ["Ga", 0.8295, 0.1683, 0.623], ["N", 0.1646, 0.6712, 0.6103], ["N", 0.3358, 0.0058, 0.6107], ["N", 0.1681, 0.1716, 0.6094], ["N", 0.3313, 0.5069, 0.6091], ["N", 0.51, 0.8486, 0.6088], ["N", 0.493, 0.3379, 0.6094], ["N", 0.6683, 0.6683, 0.61], ["N", 0.8335, 0.0023, 0.6091], ["N", 0.6621, 0.1727, 0.6107], ["N", 0.8333, 0.5021, 0.6112], ["N", 0.0007, 0.8359, 0.6102], ["N", 0.9963, 0.3347, 0.6085], ["Ga", 0.166, 0.6674, 0.5663], ["Ga", 0.3346, 0.0009, 0.5671], ["Ga", 0.1676, 0.167, 0.5658], ["Ga", 0.334, 0.5012, 0.5657], ["Ga", 0.5024, 0.837, 0.566], ["Ga", 0.4986, 0.3336, 0.5662], ["Ga", 0.6673, 0.6671, 0.5663], ["Ga", 0.8329, 0.0, 0.5659], ["Ga", 0.6647, 0.1666, 0.567], ["Ga", 0.8329, 0.5, 0.5667], ["Ga", 0.0005, 0.8331, 0.5665], ["Ga", 0.9989, 0.3332, 0.5654], ["N", 0.0, 0.5, 0.552], ["N", 0.1667, 0.8333, 0.552], ["N", 0.0, 0.0, 0.552], ["N", 0.1667, 0.3333, 0.552], ["N", 0.3333, 0.6667, 0.552], ["N", 0.3333, 0.1667, 0.552], ["N", 0.5, 0.5, 0.552], ["N", 0.6667, 0.8333, 0.552], ["N", 0.5, 0.0, 0.552], ["N", 0.6667, 0.3333, 0.552], ["N", 0.8333, 0.6667, 0.552], ["N", 0.8333, 0.1667, 0.552], ["Ga", 0.0, 0.5, 0.5085], ["Ga", 0.1667, 0.8333, 0.5085], ["Ga", 0.0, 0.0, 0.5085], ["Ga", 0.1667, 0.3333, 0.5085], ["Ga", 0.3333, 0.6667, 0.5085], ["Ga", 0.3333, 0.1667, 0.5085], ["Ga", 0.5, 0.5, 0.5085], ["Ga", 0.6667, 0.8333, 0.5085], ["Ga", 0.5, 0.0, 0.5085], ["Ga", 0.6667, 0.3333, 0.5085], ["Ga", 0.8333, 0.6667, 0.5085], ["Ga", 0.8333, 0.1667, 0.5085], ["N", 0.1667, 0.6667, 0.4942], ["N", 0.3333, 1.0, 0.4942], ["N", 0.1667, 0.1667, 0.4942], ["N", 0.3333, 0.5, 0.4942], ["N", 0.5, 0.8333, 0.4942], ["N", 0.5, 0.3333, 0.4942], ["N", 0.6667, 0.6667, 0.4942], ["N", 0.8333, 1.0, 0.4942], ["N", 0.6667, 0.1667, 0.4942], ["N", 0.8333, 0.5, 0.4942], ["N", 0.0, 0.8333, 0.4942], ["N", 1.0, 0.3333, 0.4942], ["Ga", 0.1667, 0.6667, 0.4507], ["Ga", 0.3333, 1.0, 0.4507], ["Ga", 0.1667, 0.1667, 0.4507], ["Ga", 0.3333, 0.5, 0.4507], ["Ga", 0.5, 0.8333, 0.4507], ["Ga", 0.5, 0.3333, 0.4507], ["Ga", 0.6667, 0.6667, 0.4507], ["Ga", 0.8333, 1.0, 0.4507], ["Ga", 0.6667, 0.1667, 0.4507], ["Ga", 0.8333, 0.5, 0.4507], ["Ga", 0.0, 0.8333, 0.4507], ["Ga", 1.0, 0.3333, 0.4507], ["N", 0.0, 0.5, 0.4365], ["N", 0.1667, 0.8333, 0.4365], ["N", 0.0, 0.0, 0.4365], ["N", 0.1667, 0.3333, 0.4365], ["N", 0.3333, 0.6667, 0.4365], ["N", 0.3333, 0.1667, 0.4365], ["N", 0.5, 0.5, 0.4365], ["N", 0.6667, 0.8333, 0.4365], ["N", 0.5, 0.0, 0.4365], ["N", 0.6667, 0.3333, 0.4365], ["N", 0.8333, 0.6667, 0.4365], ["N", 0.8333, 0.1667, 0.4365], ["Ga", 0.0, 0.5, 0.3929], ["Ga", 0.1667, 0.8333, 0.3929], ["Ga", 0.0, 0.0, 0.3929], ["Ga", 0.1667, 0.3333, 0.3929], ["Ga", 0.3333, 0.6667, 0.3929], ["Ga", 0.3333, 0.1667, 0.3929], ["Ga", 0.5, 0.5, 0.3929], ["Ga", 0.6667, 0.8333, 0.3929], ["Ga", 0.5, 0.0, 0.3929], ["Ga", 0.6667, 0.3333, 0.3929], ["Ga", 0.8333, 0.6667, 0.3929], ["Ga", 0.8333, 0.1667, 0.3929], ["N", 0.1667, 0.6667, 0.3787], ["N", 0.3333, 1.0, 0.3787], ["N", 0.1667, 0.1667, 0.3787], ["N", 0.3333, 0.5, 0.3787], ["N", 0.5, 0.8333, 0.3787], ["N", 0.5, 0.3333, 0.3787], ["N", 0.6667, 0.6667, 0.3787], ["N", 0.8333, 1.0, 0.3787], ["N", 0.6667, 0.1667, 0.3787], ["N", 0.8333, 0.5, 0.3787], ["N", 0.0, 0.8333, 0.3787], ["N", 1.0, 0.3333, 0.3787], ["H", 0.3333, 1.0, 0.356], ["H", 0.1667, 0.1667, 0.356], ["H", 0.3333, 0.5, 0.356], ["H", 0.5, 0.8333, 0.356], ["H", 0.6667, 0.6667, 0.356], ["H", 0.6667, 0.1667, 0.356], ["H", 0.8333, 0.5, 0.356], ["H", 0.0, 0.8333, 0.356], ["H", 1.0, 0.3333, 0.356], ["Ga", 0.996, 0.5009, 0.9976], ["Ga", 0.1696, 0.832, 0.9993], ["Ga", 0.0061, 0.9995, 0.0], ["Ga", 0.1665, 0.3279, 0.004], ["Ga", 0.3271, 0.6578, 0.0027], ["Ga", 0.3347, 0.1655, 0.998], ["Ga", 0.5011, 0.5022, 0.0024], ["Ga", 0.6715, 0.8427, 0.9995], ["Ga", 0.497, 0.9948, 0.0003], ["Ga", 0.6648, 0.3283, 0.0004], ["Ga", 0.8321, 0.6668, 0.9997], ["Ga", 0.8381, 0.171, 0.9981], ["N", 0.1629, 0.6624, 0.0144], ["N", 0.3326, 0.9996, 0.0141], ["N", 0.1706, 0.1637, 0.0157], ["N", 0.3338, 0.4973, 0.0164], ["N", 0.4978, 0.8278, 0.0137], ["N", 0.4997, 0.3336, 0.0136], ["N", 0.6681, 0.6718, 0.0137], ["N", 0.8396, 0.005, 0.0135], ["N", 0.6667, 0.1607, 0.0141], ["N", 0.8296, 0.4988, 0.0138], ["N", 0.0008, 0.8295, 0.0138], ["N", 0.0019, 0.3378, 0.0137], ["Ga", 0.1651, 0.6657, 0.0578], ["Ga", 0.333, 0.0, 0.0574], ["Ga", 0.1676, 0.1655, 0.0584], ["Ga", 0.3336, 0.4999, 0.0592], ["Ga", 0.5002, 0.8329, 0.0577], ["Ga", 0.4994, 0.3323, 0.0575], ["Ga", 0.6676, 0.668, 0.0577], ["Ga", 0.8348, 0.0014, 0.0573], ["Ga", 0.6671, 0.1656, 0.0575], ["Ga", 0.8331, 0.5, 0.0574], ["Ga", 0.0005, 0.833, 0.0574], ["Ga", 0.9994, 0.3344, 0.0575], ["N", 0.0, 0.5, 0.072], ["N", 0.1667, 0.8333, 0.072], ["N", 0.0, 0.0, 0.072], ["N", 0.1667, 0.3333, 0.072], ["N", 0.3333, 0.6667, 0.072], ["N", 0.3333, 0.1667, 0.072], ["N", 0.5, 0.5, 0.072], ["N", 0.6667, 0.8333, 0.072], ["N", 0.5, 0.0, 0.072], ["N", 0.6667, 0.3333, 0.072], ["N", 0.8333, 0.6667, 0.072], ["N", 0.8333, 0.1667, 0.072], ["Ga", 0.0, 0.5, 0.1155], ["Ga", 0.1667, 0.8333, 0.1155], ["Ga", 0.0, 0.0, 0.1155], ["Ga", 0.1667, 0.3333, 0.1155], ["Ga", 0.3333, 0.6667, 0.1155], ["Ga", 0.3333, 0.1667, 0.1155], ["Ga", 0.5, 0.5, 0.1155], ["Ga", 0.6667, 0.8333, 0.1155], ["Ga", 0.5, 0.0, 0.1155], ["Ga", 0.6667, 0.3333, 0.1155], ["Ga", 0.8333, 0.6667, 0.1155], ["Ga", 0.8333, 0.1667, 0.1155], ["N", 0.1667, 0.6667, 0.1298], ["N", 0.3333, 1.0, 0.1298], ["N", 0.1667, 0.1667, 0.1298], ["N", 0.3333, 0.5, 0.1298], ["N", 0.5, 0.8333, 0.1298], ["N", 0.5, 0.3333, 0.1298], ["N", 0.6667, 0.6667, 0.1298], ["N", 0.8333, 1.0, 0.1298], ["N", 0.6667, 0.1667, 0.1298], ["N", 0.8333, 0.5, 0.1298], ["N", 0.0, 0.8333, 0.1298], ["N", 1.0, 0.3333, 0.1298], ["Ga", 0.1667, 0.6667, 0.1733], ["Ga", 0.3333, 1.0, 0.1733], ["Ga", 0.1667, 0.1667, 0.1733], ["Ga", 0.3333, 0.5, 0.1733], ["Ga", 0.5, 0.8333, 0.1733], ["Ga", 0.5, 0.3333, 0.1733], ["Ga", 0.6667, 0.6667, 0.1733], ["Ga", 0.8333, 1.0, 0.1733], ["Ga", 0.6667, 0.1667, 0.1733], ["Ga", 0.8333, 0.5, 0.1733], ["Ga", 0.0, 0.8333, 0.1733], ["Ga", 1.0, 0.3333, 0.1733], ["N", 0.0, 0.5, 0.1875], ["N", 0.1667, 0.8333, 0.1875], ["N", 0.0, 0.0, 0.1875], ["N", 0.1667, 0.3333, 0.1875], ["N", 0.3333, 0.6667, 0.1875], ["N", 0.3333, 0.1667, 0.1875], ["N", 0.5, 0.5, 0.1875], ["N", 0.6667, 0.8333, 0.1875], ["N", 0.5, 0.0, 0.1875], ["N", 0.6667, 0.3333, 0.1875], ["N", 0.8333, 0.6667, 0.1875], ["N", 0.8333, 0.1667, 0.1875], ["Ga", 0.0, 0.5, 0.231], ["Ga", 0.1667, 0.8333, 0.231], ["Ga", 0.0, 0.0, 0.231], ["Ga", 0.1667, 0.3333, 0.231], ["Ga", 0.3333, 0.6667, 0.231], ["Ga", 0.3333, 0.1667, 0.231], ["Ga", 0.5, 0.5, 0.231], ["Ga", 0.6667, 0.8333, 0.231], ["Ga", 0.5, 0.0, 0.231], ["Ga", 0.6667, 0.3333, 0.231], ["Ga", 0.8333, 0.6667, 0.231], ["Ga", 0.8333, 0.1667, 0.231], ["N", 0.1667, 0.6667, 0.2453], ["N", 0.3333, 1.0, 0.2453], ["N", 0.1667, 0.1667, 0.2453], ["N", 0.3333, 0.5, 0.2453], ["N", 0.5, 0.8333, 0.2453], ["N", 0.5, 0.3333, 0.2453], ["N", 0.6667, 0.6667, 0.2453], ["N", 0.8333, 1.0, 0.2453], ["N", 0.6667, 0.1667, 0.2453], ["N", 0.8333, 0.5, 0.2453], ["N", 0.0, 0.8333, 0.2453], ["N", 1.0, 0.3333, 0.2453], ["H", 0.3333, 1.0, 0.268], ["H", 0.1667, 0.1667, 0.268], ["H", 0.3333, 0.5, 0.268], ["H", 0.5, 0.8333, 0.268], ["H", 0.6667, 0.6667, 0.268], ["H", 0.6667, 0.1667, 0.268], ["H", 0.8333, 0.5, 0.268], ["H", 0.0, 0.8333, 0.268], ["H", 1.0, 0.3333, 0.268], ["O", 0.0483, 0.3325, 0.7125], ["O", 0.6363, 0.379, 0.6636], ["O", 0.3797, 0.7234, 0.7485], ["Hf", 0.0551, 0.8791, 0.7526], ["O", 0.9765, 0.5693, 0.834], ["Hf", 0.9983, 0.6893, 0.9315], ["O", 0.1685, 0.3084, 0.7637], ["O", 0.2172, 0.3303, 0.9642], ["Hf", 0.1704, 0.1551, 0.9324], ["O", 0.0576, 0.8623, 0.8507], ["O", 0.3546, 0.1654, 0.9563], ["O", 0.5127, 0.9234, 0.8042], ["Hf", 0.6516, 0.4507, 0.8759], ["O", 0.871, 0.2042, 0.9577], ["Hf", 0.3092, 0.0223, 0.6934], ["O", 0.6611, 0.4648, 0.7736], ["Hf", 0.4099, 0.5563, 0.8817], ["O", 0.0493, 0.8666, 0.9073], ["Hf", 0.7885, 0.5008, 0.8106], ["O", 0.0245, 0.293, 0.8104], ["Hf", 0.8531, 0.8537, 0.6879], ["O", 0.2764, 0.3192, 0.7115], ["N", 0.9622, 0.6723, 0.7784], ["O", 0.4538, 0.2077, 0.7198], ["O", 0.8444, 0.7649, 0.7282], ["O", 0.2924, 0.6044, 0.9607], ["O", 0.2979, 0.4211, 0.9153], ["Hf", 0.5533, 0.9079, 0.7594], ["O", 0.7901, 0.0633, 0.8779], ["O", 0.6916, 0.8698, 0.9577], ["N", 0.2468, 0.548, 0.8579], ["O", 0.6016, 0.0857, 0.741], ["O", 0.2507, 0.5588, 0.6973], ["O", 0.3968, 0.9616, 0.9058], ["Hf", 0.4775, 0.6961, 0.6885], ["Hf", 0.0718, 0.5517, 0.8721], ["Hf", 0.8191, 0.3277, 0.9306], ["O", 0.3836, 0.7428, 0.659], ["O", 0.2631, 0.1151, 0.896], ["O", 0.1644, 0.9436, 0.7889], ["Hf", 0.6789, 0.0868, 0.6956], ["O", 0.0523, 0.0138, 0.961], ["Si", 0.6701, 0.7168, 0.8263], ["O", 0.9452, 0.3861, 0.8953], ["O", 0.4361, 0.3878, 0.8658], ["O", 0.8081, 0.1444, 0.6626], ["Hf", 0.887, 0.0848, 0.8426], ["Hf", 0.0841, 0.1671, 0.6966], ["O", 0.0089, 0.1503, 0.9152], ["Hf", 0.663, 0.6264, 0.7508], ["O", 0.2254, 0.8438, 0.736], ["Hf", 0.5491, 0.1193, 0.8214], ["O", 0.531, 0.1875, 0.7851], ["N", 0.7409, 0.6225, 0.841], ["Hf", 0.8088, 0.0386, 0.9221], ["Hf", 0.2238, 0.9091, 0.8813], ["O", 0.7116, 0.878, 0.758], ["N", 0.4852, 0.5647, 0.7265], ["Hf", 0.5021, 0.1376, 0.9325], ["Si", 0.1028, 0.434, 0.6837], ["O", 0.8541, 0.6763, 0.6675], ["Hf", 0.6246, 0.2856, 0.746], ["Si", 0.9605, 0.5382, 0.7581], ["O", 0.792, 0.8479, 0.9061], ["Si", 0.8801, 0.2574, 0.7909], ["O", 0.7467, 0.2899, 0.7087], ["Hf", 0.3473, 0.6895, 0.8246], ["N", 0.8822, 0.0346, 0.713], ["O", 0.1349, 0.0145, 0.7146], ["O", 0.4572, 0.7104, 0.9136], ["O", 0.371, 0.0795, 0.845], ["O", 0.664, 0.3374, 0.838], ["O", 0.6787, 0.8087, 0.6657], ["O", 0.6606, 0.4712, 0.7177], ["O", 0.5998, 0.58, 0.8992], ["O", 0.6546, 0.2941, 0.9605], ["O", 0.4783, 0.5231, 0.6647], ["Hf", 0.2797, 0.2002, 0.8522], ["O", 0.9548, 0.5044, 0.9566], ["O", 0.1967, 0.88, 0.6654], ["O", 0.9768, 0.9934, 0.7679], ["O", 0.8556, 0.1448, 0.7656], ["O", 0.9996, 0.4815, 0.6668], ["O", 0.2503, 0.7893, 0.8464], ["O", 0.6784, 0.12, 0.9218], ["O", 0.2722, 0.2915, 0.8151], ["O", 0.1312, 0.3292, 0.6619], ["O", 0.8204, 0.6786, 0.9576], ["O", 0.7692, 0.1669, 0.8179], ["Si", 0.1905, 0.3535, 0.798], ["O", 0.175, 0.7943, 0.9594], ["Hf", 0.6695, 0.699, 0.9358], ["Hf", 0.3388, 0.7879, 0.9324], ["N", 0.8561, 0.386, 0.7771], ["O", 0.504, 0.0449, 0.6706], ["O", 0.5244, 0.6925, 0.8434], ["O", 0.3295, 0.1846, 0.6673], ["O", 0.6232, 0.3045, 0.9047], ["Hf", 0.8812, 0.7748, 0.876], ["Hf", 0.269, 0.4719, 0.7374], ["Hf", 0.1038, 0.7817, 0.8146], ["O", 0.7953, 0.8777, 0.8345], ["O", 0.4884, 0.5366, 0.9603], ["O", 0.4642, 0.9645, 0.9598], ["O", 0.626, 0.6763, 0.7922], ["N", 0.1651, 0.7052, 0.9042], ["N", 0.8559, 0.5951, 0.8956], ["Hf", 0.4707, 0.3805, 0.695], ["O", 0.0033, 0.0119, 0.6633], ["O", 0.0734, 0.1296, 0.8544], ["Si", 0.2394, 0.729, 0.7557], ["O", 0.2836, 0.525, 0.7956], ["Hf", 0.8148, 0.4831, 0.6885], ["Si", 0.3253, 0.4813, 0.9487], ["Si", 0.8647, 0.0158, 0.7502], ["O", 0.9284, 0.5591, 0.7244], ["O", 0.1216, 0.5622, 0.7522], ["O", 0.2467, 0.7491, 0.7915], ["O", 0.5668, 0.88, 0.7102]]}, "structure_after_r2scan": {"lattice_angstrom": [[9.567, 5.524, 0.0], [-9.567, 5.524, 0.0], [0.0, 0.0, 44.965]], "sites_fractional": [["Ga", 0.0011, 0.4985, 0.6231], ["Ga", 0.1689, 0.8378, 0.6258], ["Ga", 0.0008, 0.0026, 0.622], ["Ga", 0.1645, 0.3351, 0.6211], ["Ga", 0.3381, 0.6771, 0.6217], ["Ga", 0.3319, 0.1684, 0.6252], ["Ga", 0.497, 0.5034, 0.6241], ["Ga", 0.668, 0.8333, 0.6237], ["Ga", 0.4998, 0.0037, 0.6284], ["Ga", 0.657, 0.3346, 0.6243], ["Ga", 0.8347, 0.6671, 0.6251], ["Ga", 0.8293, 0.1657, 0.623], ["N", 0.1644, 0.6688, 0.6103], ["N", 0.3361, 0.0039, 0.6108], ["N", 0.1677, 0.1691, 0.6095], ["N", 0.3312, 0.5044, 0.6092], ["N", 0.5093, 0.8457, 0.6091], ["N", 0.4929, 0.3355, 0.6095], ["N", 0.6678, 0.6658, 0.61], ["N", 0.8329, 0.9996, 0.6091], ["N", 0.662, 0.1702, 0.6107], ["N", 0.8332, 0.4995, 0.6111], ["N", 0.0006, 0.8338, 0.6102], ["N", 0.9963, 0.3325, 0.6085], ["Ga", 0.1661, 0.6674, 0.5665], ["Ga", 0.3348, 0.0008, 0.5673], ["Ga", 0.1676, 0.1668, 0.566], ["Ga", 0.3338, 0.5009, 0.5659], ["Ga", 0.5026, 0.8369, 0.5662], ["Ga", 0.4986, 0.3333, 0.5664], ["Ga", 0.6671, 0.6667, 0.5665], ["Ga", 0.8328, 0.9996, 0.566], ["Ga", 0.6646, 0.1663, 0.5671], ["Ga", 0.833, 0.4998, 0.5668], ["Ga", 0.0003, 0.8329, 0.5666], ["Ga", 0.9989, 0.333, 0.5656], ["N", 0.0, 0.5, 0.552], ["N", 0.1667, 0.8333, 0.552], ["N", 0.0, 0.0, 0.552], ["N", 0.1667, 0.3333, 0.552], ["N", 0.3333, 0.6667, 0.552], ["N", 0.3333, 0.1667, 0.552], ["N", 0.5, 0.5, 0.552], ["N", 0.6667, 0.8333, 0.552], ["N", 0.5, 0.0, 0.552], ["N", 0.6667, 0.3333, 0.552], ["N", 0.8333, 0.6667, 0.552], ["N", 0.8333, 0.1667, 0.552], ["Ga", 0.0, 0.5, 0.5085], ["Ga", 0.1667, 0.8333, 0.5085], ["Ga", 0.0, 0.0, 0.5085], ["Ga", 0.1667, 0.3333, 0.5085], ["Ga", 0.3333, 0.6667, 0.5085], ["Ga", 0.3333, 0.1667, 0.5085], ["Ga", 0.5, 0.5, 0.5085], ["Ga", 0.6667, 0.8333, 0.5085], ["Ga", 0.5, 0.0, 0.5085], ["Ga", 0.6667, 0.3333, 0.5085], ["Ga", 0.8333, 0.6667, 0.5085], ["Ga", 0.8333, 0.1667, 0.5085], ["N", 0.1667, 0.6667, 0.4942], ["N", 0.3333, 1.0, 0.4942], ["N", 0.1667, 0.1667, 0.4942], ["N", 0.3333, 0.5, 0.4942], ["N", 0.5, 0.8333, 0.4942], ["N", 0.5, 0.3333, 0.4942], ["N", 0.6667, 0.6667, 0.4942], ["N", 0.8333, 1.0, 0.4942], ["N", 0.6667, 0.1667, 0.4942], ["N", 0.8333, 0.5, 0.4942], ["N", 0.0, 0.8333, 0.4942], ["N", 1.0, 0.3333, 0.4942], ["Ga", 0.1667, 0.6667, 0.4507], ["Ga", 0.3333, 1.0, 0.4507], ["Ga", 0.1667, 0.1667, 0.4507], ["Ga", 0.3333, 0.5, 0.4507], ["Ga", 0.5, 0.8333, 0.4507], ["Ga", 0.5, 0.3333, 0.4507], ["Ga", 0.6667, 0.6667, 0.4507], ["Ga", 0.8333, 1.0, 0.4507], ["Ga", 0.6667, 0.1667, 0.4507], ["Ga", 0.8333, 0.5, 0.4507], ["Ga", 0.0, 0.8333, 0.4507], ["Ga", 1.0, 0.3333, 0.4507], ["N", 0.0, 0.5, 0.4365], ["N", 0.1667, 0.8333, 0.4365], ["N", 0.0, 0.0, 0.4365], ["N", 0.1667, 0.3333, 0.4365], ["N", 0.3333, 0.6667, 0.4365], ["N", 0.3333, 0.1667, 0.4365], ["N", 0.5, 0.5, 0.4365], ["N", 0.6667, 0.8333, 0.4365], ["N", 0.5, 0.0, 0.4365], ["N", 0.6667, 0.3333, 0.4365], ["N", 0.8333, 0.6667, 0.4365], ["N", 0.8333, 0.1667, 0.4365], ["Ga", 0.0, 0.5, 0.3929], ["Ga", 0.1667, 0.8333, 0.3929], ["Ga", 0.0, 0.0, 0.3929], ["Ga", 0.1667, 0.3333, 0.3929], ["Ga", 0.3333, 0.6667, 0.3929], ["Ga", 0.3333, 0.1667, 0.3929], ["Ga", 0.5, 0.5, 0.3929], ["Ga", 0.6667, 0.8333, 0.3929], ["Ga", 0.5, 0.0, 0.3929], ["Ga", 0.6667, 0.3333, 0.3929], ["Ga", 0.8333, 0.6667, 0.3929], ["Ga", 0.8333, 0.1667, 0.3929], ["N", 0.1667, 0.6667, 0.3787], ["N", 0.3333, 1.0, 0.3787], ["N", 0.1667, 0.1667, 0.3787], ["N", 0.3333, 0.5, 0.3787], ["N", 0.5, 0.8333, 0.3787], ["N", 0.5, 0.3333, 0.3787], ["N", 0.6667, 0.6667, 0.3787], ["N", 0.8333, 1.0, 0.3787], ["N", 0.6667, 0.1667, 0.3787], ["N", 0.8333, 0.5, 0.3787], ["N", 0.0, 0.8333, 0.3787], ["N", 1.0, 0.3333, 0.3787], ["H", 0.3333, 1.0, 0.356], ["H", 0.1667, 0.1667, 0.356], ["H", 0.3333, 0.5, 0.356], ["H", 0.5, 0.8333, 0.356], ["H", 0.6667, 0.6667, 0.356], ["H", 0.6667, 0.1667, 0.356], ["H", 0.8333, 0.5, 0.356], ["H", 0.0, 0.8333, 0.356], ["H", 1.0, 0.3333, 0.356], ["Ga", 0.9963, 0.4996, 0.9975], ["Ga", 0.1701, 0.8308, 0.9991], ["Ga", 0.0061, 0.9985, 0.9998], ["Ga", 0.1665, 0.3267, 0.0038], ["Ga", 0.3271, 0.6565, 0.0025], ["Ga", 0.3352, 0.1643, 0.998], ["Ga", 0.5014, 0.5012, 0.0023], ["Ga", 0.6714, 0.841, 0.9993], ["Ga", 0.4974, 0.9939, 0.0], ["Ga", 0.6654, 0.3271, 0.0001], ["Ga", 0.8326, 0.6658, 0.9998], ["Ga", 0.8383, 0.1695, 0.9979], ["N", 0.1632, 0.6611, 0.0144], ["N", 0.3331, 0.9986, 0.0141], ["N", 0.1709, 0.1628, 0.0156], ["N", 0.334, 0.4963, 0.0164], ["N", 0.4978, 0.8266, 0.0137], ["N", 0.5004, 0.3328, 0.0135], ["N", 0.6684, 0.6706, 0.0138], ["N", 0.8395, 0.0037, 0.0134], ["N", 0.6672, 0.1597, 0.014], ["N", 0.8301, 0.4976, 0.0137], ["N", 0.0016, 0.8289, 0.0137], ["N", 0.0021, 0.3366, 0.0136], ["Ga", 0.1651, 0.6657, 0.0576], ["Ga", 0.3329, 1.0, 0.0573], ["Ga", 0.1676, 0.1654, 0.0582], ["Ga", 0.3336, 0.4998, 0.059], ["Ga", 0.5002, 0.8329, 0.0575], ["Ga", 0.4996, 0.3323, 0.0574], ["Ga", 0.6676, 0.668, 0.0576], ["Ga", 0.8348, 0.0014, 0.0571], ["Ga", 0.667, 0.1654, 0.0573], ["Ga", 0.8331, 0.4999, 0.0572], ["Ga", 0.0006, 0.8329, 0.0572], ["Ga", 0.9994, 0.3343, 0.0573], ["N", 0.0, 0.5, 0.072], ["N", 0.1667, 0.8333, 0.072], ["N", 0.0, 0.0, 0.072], ["N", 0.1667, 0.3333, 0.072], ["N", 0.3333, 0.6667, 0.072], ["N", 0.3333, 0.1667, 0.072], ["N", 0.5, 0.5, 0.072], ["N", 0.6667, 0.8333, 0.072], ["N", 0.5, 0.0, 0.072], ["N", 0.6667, 0.3333, 0.072], ["N", 0.8333, 0.6667, 0.072], ["N", 0.8333, 0.1667, 0.072], ["Ga", 0.0, 0.5, 0.1155], ["Ga", 0.1667, 0.8333, 0.1155], ["Ga", 0.0, 0.0, 0.1155], ["Ga", 0.1667, 0.3333, 0.1155], ["Ga", 0.3333, 0.6667, 0.1155], ["Ga", 0.3333, 0.1667, 0.1155], ["Ga", 0.5, 0.5, 0.1155], ["Ga", 0.6667, 0.8333, 0.1155], ["Ga", 0.5, 0.0, 0.1155], ["Ga", 0.6667, 0.3333, 0.1155], ["Ga", 0.8333, 0.6667, 0.1155], ["Ga", 0.8333, 0.1667, 0.1155], ["N", 0.1667, 0.6667, 0.1298], ["N", 0.3333, 1.0, 0.1298], ["N", 0.1667, 0.1667, 0.1298], ["N", 0.3333, 0.5, 0.1298], ["N", 0.5, 0.8333, 0.1298], ["N", 0.5, 0.3333, 0.1298], ["N", 0.6667, 0.6667, 0.1298], ["N", 0.8333, 1.0, 0.1298], ["N", 0.6667, 0.1667, 0.1298], ["N", 0.8333, 0.5, 0.1298], ["N", 0.0, 0.8333, 0.1298], ["N", 1.0, 0.3333, 0.1298], ["Ga", 0.1667, 0.6667, 0.1733], ["Ga", 0.3333, 1.0, 0.1733], ["Ga", 0.1667, 0.1667, 0.1733], ["Ga", 0.3333, 0.5, 0.1733], ["Ga", 0.5, 0.8333, 0.1733], ["Ga", 0.5, 0.3333, 0.1733], ["Ga", 0.6667, 0.6667, 0.1733], ["Ga", 0.8333, 1.0, 0.1733], ["Ga", 0.6667, 0.1667, 0.1733], ["Ga", 0.8333, 0.5, 0.1733], ["Ga", 0.0, 0.8333, 0.1733], ["Ga", 1.0, 0.3333, 0.1733], ["N", 0.0, 0.5, 0.1875], ["N", 0.1667, 0.8333, 0.1875], ["N", 0.0, 0.0, 0.1875], ["N", 0.1667, 0.3333, 0.1875], ["N", 0.3333, 0.6667, 0.1875], ["N", 0.3333, 0.1667, 0.1875], ["N", 0.5, 0.5, 0.1875], ["N", 0.6667, 0.8333, 0.1875], ["N", 0.5, 0.0, 0.1875], ["N", 0.6667, 0.3333, 0.1875], ["N", 0.8333, 0.6667, 0.1875], ["N", 0.8333, 0.1667, 0.1875], ["Ga", 0.0, 0.5, 0.231], ["Ga", 0.1667, 0.8333, 0.231], ["Ga", 0.0, 0.0, 0.231], ["Ga", 0.1667, 0.3333, 0.231], ["Ga", 0.3333, 0.6667, 0.231], ["Ga", 0.3333, 0.1667, 0.231], ["Ga", 0.5, 0.5, 0.231], ["Ga", 0.6667, 0.8333, 0.231], ["Ga", 0.5, 0.0, 0.231], ["Ga", 0.6667, 0.3333, 0.231], ["Ga", 0.8333, 0.6667, 0.231], ["Ga", 0.8333, 0.1667, 0.231], ["N", 0.1667, 0.6667, 0.2453], ["N", 0.3333, 1.0, 0.2453], ["N", 0.1667, 0.1667, 0.2453], ["N", 0.3333, 0.5, 0.2453], ["N", 0.5, 0.8333, 0.2453], ["N", 0.5, 0.3333, 0.2453], ["N", 0.6667, 0.6667, 0.2453], ["N", 0.8333, 1.0, 0.2453], ["N", 0.6667, 0.1667, 0.2453], ["N", 0.8333, 0.5, 0.2453], ["N", 0.0, 0.8333, 0.2453], ["N", 1.0, 0.3333, 0.2453], ["H", 0.3333, 1.0, 0.268], ["H", 0.1667, 0.1667, 0.268], ["H", 0.3333, 0.5, 0.268], ["H", 0.5, 0.8333, 0.268], ["H", 0.6667, 0.6667, 0.268], ["H", 0.6667, 0.1667, 0.268], ["H", 0.8333, 0.5, 0.268], ["H", 0.0, 0.8333, 0.268], ["H", 1.0, 0.3333, 0.268], ["O", 0.0454, 0.3245, 0.7126], ["O", 0.6352, 0.3718, 0.6636], ["O", 0.3764, 0.7127, 0.7478], ["Hf", 0.0528, 0.8705, 0.7525], ["O", 0.9756, 0.5605, 0.8338], ["Hf", 0.999, 0.6866, 0.9312], ["O", 0.1704, 0.2992, 0.7639], ["O", 0.2192, 0.3285, 0.9643], ["Hf", 0.1728, 0.1531, 0.9323], ["O", 0.0587, 0.8535, 0.8507], ["O", 0.3541, 0.1611, 0.9565], ["O", 0.5129, 0.9145, 0.8043], ["Hf", 0.6522, 0.4461, 0.8761], ["O", 0.8719, 0.2013, 0.9576], ["Hf", 0.308, 0.0147, 0.6937], ["O", 0.6589, 0.4541, 0.7737], ["Hf", 0.4115, 0.5508, 0.8815], ["O", 0.0508, 0.864, 0.9073], ["Hf", 0.7854, 0.492, 0.8109], ["O", 0.0261, 0.2874, 0.8104], ["Hf", 0.8518, 0.8462, 0.6879], ["O", 0.2742, 0.3113, 0.7115], ["N", 0.9602, 0.6647, 0.7782], ["O", 0.4523, 0.1989, 0.7198], ["O", 0.8413, 0.7561, 0.7277], ["O", 0.2933, 0.6016, 0.9607], ["O", 0.3, 0.4175, 0.9154], ["Hf", 0.5495, 0.8985, 0.7592], ["O", 0.7955, 0.0616, 0.8777], ["O", 0.6913, 0.8653, 0.9578], ["N", 0.2487, 0.5412, 0.8572], ["O", 0.6027, 0.0781, 0.7412], ["O", 0.2489, 0.5503, 0.6975], ["O", 0.3983, 0.9562, 0.9054], ["Hf", 0.4747, 0.688, 0.6891], ["Hf", 0.0759, 0.5478, 0.8716], ["Hf", 0.8184, 0.325, 0.9305], ["O", 0.3821, 0.7347, 0.6593], ["O", 0.2675, 0.1112, 0.8964], ["O", 0.1612, 0.9338, 0.7888], ["Hf", 0.6817, 0.08, 0.696], ["O", 0.0495, 0.0132, 0.9608], ["Si", 0.6723, 0.709, 0.8267], ["O", 0.9492, 0.386, 0.8958], ["O", 0.437, 0.3812, 0.8666], ["O", 0.8083, 0.141, 0.6625], ["Hf", 0.8896, 0.0785, 0.8424], ["Hf", 0.0825, 0.16, 0.6967], ["O", 0.0132, 0.1514, 0.915], ["Hf", 0.663, 0.6162, 0.7508], ["O", 0.2234, 0.835, 0.7356], ["Hf", 0.5509, 0.112, 0.8219], ["O", 0.5322, 0.1783, 0.7855], ["N", 0.742, 0.6138, 0.8412], ["Hf", 0.8132, 0.0378, 0.922], ["Hf", 0.2246, 0.9029, 0.881], ["O", 0.7096, 0.874, 0.7582], ["N", 0.4846, 0.5554, 0.7264], ["Hf", 0.5012, 0.1329, 0.9318], ["Si", 0.1009, 0.4264, 0.684], ["O", 0.8523, 0.6701, 0.6671], ["Hf", 0.6232, 0.2763, 0.7462], ["Si", 0.9581, 0.5298, 0.7583], ["O", 0.7955, 0.8472, 0.9066], ["Si", 0.8808, 0.2505, 0.7911], ["O", 0.7455, 0.2826, 0.7086], ["Hf", 0.3489, 0.6838, 0.8241], ["N", 0.8782, 0.0277, 0.7128], ["O", 0.1322, 0.0063, 0.7141], ["O", 0.4567, 0.7035, 0.9138], ["O", 0.3711, 0.0719, 0.8449], ["O", 0.6641, 0.3291, 0.8383], ["O", 0.678, 0.8035, 0.6657], ["O", 0.6589, 0.4626, 0.7178], ["O", 0.6033, 0.5798, 0.8987], ["O", 0.6536, 0.2902, 0.9604], ["O", 0.4768, 0.5161, 0.6648], ["Hf", 0.2818, 0.1938, 0.8525], ["O", 0.9546, 0.5008, 0.9567], ["O", 0.1958, 0.8731, 0.6654], ["O", 0.975, 0.9851, 0.7674], ["O", 0.859, 0.1411, 0.7654], ["O", 0.9986, 0.475, 0.6668], ["O", 0.2499, 0.7807, 0.8462], ["O", 0.6796, 0.116, 0.9217], ["O", 0.2755, 0.29, 0.8161], ["O", 0.1299, 0.3228, 0.6619], ["O", 0.8213, 0.6767, 0.958], ["O", 0.7697, 0.1584, 0.8179], ["Si", 0.192, 0.3477, 0.7981], ["O", 0.1761, 0.7921, 0.9593], ["Hf", 0.6719, 0.6966, 0.9355], ["Hf", 0.3402, 0.7841, 0.9321], ["N", 0.8545, 0.3774, 0.7772], ["O", 0.5053, 0.0386, 0.6707], ["O", 0.5245, 0.6834, 0.8428], ["O", 0.3277, 0.1776, 0.6673], ["O", 0.6266, 0.3006, 0.905], ["Hf", 0.8833, 0.7737, 0.876], ["Hf", 0.2675, 0.464, 0.7379], ["Hf", 0.103, 0.7726, 0.8145], ["O", 0.7967, 0.8684, 0.8366], ["O", 0.49, 0.5341, 0.9603], ["O", 0.4651, 0.962, 0.9598], ["O", 0.637, 0.673, 0.7923], ["N", 0.1665, 0.7016, 0.9041], ["N", 0.8544, 0.5932, 0.8963], ["Hf", 0.4687, 0.3729, 0.6954], ["O", 0.0009, 0.0055, 0.6633], ["O", 0.0742, 0.1178, 0.8542], ["Si", 0.2371, 0.7197, 0.7553], ["O", 0.2843, 0.519, 0.7947], ["Hf", 0.813, 0.4758, 0.6888], ["Si", 0.3272, 0.4791, 0.9486], ["Si", 0.863, 0.0097, 0.7502], ["O", 0.9256, 0.5509, 0.7246], ["O", 0.1187, 0.5533, 0.7522], ["O", 0.2463, 0.7416, 0.791], ["O", 0.5652, 0.8722, 0.7103]]}, "definitions": "The barrier for holes is the channel's valence edge less the insulator's, and that for electrons is the insulator's conduction edge less the channel's. By our own rule, the glass's valence edge passes over one filled level for every 20 anions, which in oxides usually puts it 0.2 to 0.7 eV under the highest, and with nitrogen can put it further. Its conduction edge passes over up to as many empty levels that are spread over fewer than ten atoms.", "run_times": ["r²SCAN and HSE06 on the channel's crystal (4 atoms): 11 s on 16 vCPUs (Intel Xeon).", "melt, quench and vibrations of the glass with PET-MAD, 6 runs (102 atoms): 1,653 to 2,771 s each on 4 vCPUs (AMD EPYC).", "r²SCAN relaxation of the glass in the DFT code, 6 runs (102 atoms): 158 to 763 s each on 16 vCPUs (AMD EPYC, Intel Xeon).", "levels of the glass in the DFT code, once with HSE06 and twice with dielectric-dependent PBE0, 6 runs (102 atoms): 410 to 1,127 s each on 16 vCPUs (AMD EPYC, Intel Xeon).", "melt and quench of the insulator on the channel with PET-MAD, 10 runs (287 atoms): 682 to 1,958 s each on 16 vCPUs (AMD EPYC, Intel Xeon).", "r²SCAN relaxation of the stack in the DFT code, 10 runs (377 atoms): 469 to 1,076 s each on 16 vCPUs (AMD EPYC, Intel Xeon)."]}